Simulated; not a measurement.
{"material": "amorphous Ca₆₈Ti₂₀Mg₁₂", "nominal_atomic_percent": {"Ca": 68.0, "Mg": 12.0, "Ti": 20.0}, "how_its_cells_were_made": "The learned potential PET-MAD-S 1.6 cooled 6 melts of about 100 atoms (starting temperature 1400 to 1800 K) at 16 to 19 K/ps, with its pressure corrected to DFT's, to 45% of their starting temperature, and then to 300 K in a few ps. VASP, in r²SCAN at one k-point, without spin, then relaxed each glass's atoms and volume at 0 K. So fast a quench leaves more disorder than a real glass has, and the composition may really crystallise or unmix.", "caution": "Some of these results are doubtful; see the notes after them.", "cell": "Number 5 of 6. One cell's values scatter about the glass's.", "atoms_in_the_cell": {"Ca": 68, "Mg": 12, "Ti": 20}, "structure": {"method": "A learned potential's quench, relaxed in r²SCAN by VASP.", "cubic_cell_side_angstrom": 15.308, "positions_angstrom": {"Ca": [[12.4, 5.7, 6.68], [4.75, 5.72, 9.83], [3.94, 3.7, 12.9], [13.11, 8.74, 0.61], [0.59, 14.8, 3.62], [13.59, 11.99, 9.66], [4.55, 0.12, 2.88], [7.66, 12.46, 11.57], [11.54, 0.4, 2.07], [1.04, 10.0, 14.45], [0.58, 11.66, 6.46], [10.42, 11.02, 2.17], [0.26, 4.5, 12.68], [4.4, 8.89, 0.73], [6.55, 8.91, 12.87], [2.87, 12.72, 0.94], [7.28, 5.94, 2.66], [14.12, 14.83, 7.23], [9.62, 0.79, 5.5], [8.12, 1.63, 1.51], [0.68, 13.36, 12.89], [14.49, 2.86, 1.0], [3.51, 4.52, 6.66], [4.62, 0.25, 11.17], [13.21, 5.82, 2.79], [5.81, 15.24, 14.53], [3.84, 12.21, 4.66], [9.53, 13.92, 14.67], [3.11, 7.47, 12.63], [6.7, 14.06, 6.32], [10.1, 4.04, 3.67], [1.99, 1.0, 14.9], [4.06, 11.79, 12.64], [14.15, 12.44, 1.39], [6.59, 11.7, 0.37], [1.61, 14.19, 9.45], [1.55, 10.24, 10.22], [4.75, 3.48, 1.15], [6.53, 9.79, 3.95], [1.39, 6.18, 0.72], [1.88, 3.14, 3.64], [12.17, 13.11, 4.8], [3.11, 0.46, 6.49], [0.55, 6.54, 5.36], [8.0, 13.67, 3.01], [0.31, 2.93, 7.4], [1.5, 9.63, 3.02], [6.78, 6.5, 6.53], [14.23, 8.12, 12.12], [11.45, 9.9, 7.27], [6.36, 2.9, 4.62], [7.54, 10.22, 7.82], [9.63, 10.11, 14.14], [1.04, 6.28, 9.34], [13.12, 0.11, 14.19], [10.36, 9.82, 10.72], [13.29, 2.32, 4.62], [11.03, 14.77, 11.29], [9.87, 7.95, 4.47], [4.58, 12.36, 8.72], [12.72, 11.61, 13.31], [14.68, 1.33, 11.02], [3.94, 6.61, 3.61], [10.12, 13.35, 8.12], [3.36, 8.77, 6.92], [6.08, 2.29, 8.14], [11.79, 1.94, 8.17], [13.43, 9.46, 4.37]], "Mg": [[5.85, 6.1, 14.88], [7.97, 8.54, 1.05], [7.37, 7.78, 10.01], [9.64, 7.1, 8.19], [7.53, 14.99, 9.52], [9.2, 11.59, 5.3], [12.33, 7.28, 9.62], [4.76, 9.25, 10.05], [2.72, 2.76, 9.78], [13.64, 4.29, 9.72], [9.15, 3.98, 7.01], [14.59, 8.8, 7.86]], "Ti": [[11.28, 7.44, 13.49], [9.01, 2.22, 9.78], [12.66, 3.18, 13.62], [7.05, 5.52, 12.25], [12.27, 5.41, 11.9], [7.21, 2.98, 13.77], [6.61, 3.02, 11.15], [7.97, 4.86, 9.67], [8.18, 1.04, 12.19], [11.3, 3.63, 0.7], [10.43, 6.39, 0.68], [8.62, 4.38, 0.25], [9.03, 3.76, 11.91], [10.49, 4.82, 13.8], [11.47, 2.7, 11.44], [12.87, 5.6, 14.68], [9.66, 6.58, 11.4], [10.05, 2.04, 14.02], [8.65, 6.82, 14.0], [10.58, 4.56, 9.66]]}}, "density": {"method": "The volume that VASP's r²SCAN gave after the learned potential's quench.", "known_error": "Against 31 measured amorphous metals it was 3% high on average, and its root-mean-square error in a change was 9%.", "g_per_cm3": 1.84}, "resistivity": {"method": "Calculated by the Kubo–Greenwood formula, in r²SCAN without spin, by our plane-wave PAW DFT code, at 500 eV on a shifted 3×3×3 mesh. The formula's delta function is broadened to a half-width of 0.1 eV at 1/e of its height. The conductivity is averaged over the axes. The structure is VASP's relaxed one, with no thermal motion, so the temperature enters only by the Fermi function. Spin–orbit coupling, localisation beyond the cell, and a real sample's impurities, voids and surfaces are left out.", "known_error": "It narrowly missed our bar on 93 measured amorphous metals with under 40% of Mn, Fe and Co. It was about 10% low on average, and the root-mean-square error of the logarithm was 26% (32% among films), against 53% for one constant. By a split made afterwards, the 71 that are based on transition metals give 21% against 28%, with 83% of clearly different pairs in the right order, where our bar is 85%. All ten that measure over 300 µΩ cm came out at 0.4 to 0.7 of that. Only one of the 93 held nitrogen, and none was a boride or phosphide of an early transition metal.", "cautions": ["Some of these results are doubtful; see the notes after them."], "at_300_k_microohm_cm": 91.4, "at_other_broadenings_microohm_cm": {"0.05 eV": 84.9, "0.2 eV": 107.0, "0.4 eV": 151.0}, "notes_on_the_results": {"cautions": ["In this cell, the program found no broadening at which the conductivity is level at 300 K.", "Among the 16 checked alloys that were calculated at under 100 µΩ cm, one constant did nearly as well as this method (27% against 24%), and so good a conductor can need a larger cell."]}}, "density_of_states": {"method": "Our sums over the same levels, in r²SCAN without spin, by our plane-wave PAW DFT code, each broadened by exp(−x²/s²) with s = 0.15 eV, and counting both spins.", "known_error": "It wasn't checked against measurements. A measured Sommerfeld coefficient is larger than the bare one, by the electrons' coupling to vibrations and spins.", "at_the_fermi_level_per_ev_and_atom": 1.1}, "notes_on_the_results": {"caution": ["Some or all of this alloy's cells have partly unmixed, into domains about as wide as a cell. So the values can depend on the cell's size, and needn't be a uniform glass's."]}, "run_times": ["r²SCAN ground state and Kubo–Greenwood sums in our DFT code (100 atoms): 687 s on 16 vCPUs (AMD EPYC)."]}